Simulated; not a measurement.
{"formula": "C18H24K2O8S2", "space_group": "P-1", "property": "Bader charges", "method": {"name": "r²SCAN+rVV10, with Bader's analysis of the density", "program": "our DFT code", "known_error": "In our tests on over 100 crystals, our DFT code's and VASP's mean charges of an element differed by 0.01 e in the median, and by about 0.3 e at most, in perchlorates, where our DFT code's match a calculation with all the electrons."}, "notes": ["Sites are numbered by element in the order of the structure's list, and are given only where an element's atoms differ by 0.05 e or more.", "A Bader charge is not an oxidation state: in a salt it's usually smaller, and in an alloy it also counts how the atoms share the space.", "Our own script averages the atoms' charges, and gives any maximum of the density on a bond between two like atoms of a non-metal or metalloid to those atoms.", "The remaining notes are on the crystal's structure and ground state.", "The gap in r²SCAN+rVV10 is typically 20 to 30% too narrow, by our tests."], "caution": "The crystal's structure or ground state is in some doubt; see the notes after the results.", "structure": {"cell": {"a": 5.553, "b": 6.582, "c": 14.994, "alpha": 82.24, "beta": 81.72, "gamma": 74.7}, "sites": [["K", "2i", 0.1575, 0.2075, 0.4915], ["H", "2i", 0.0628, 0.4457, 0.2459], ["H", "2i", 0.024, 0.6665, 0.0884], ["H", "2i", 0.0977, 0.9478, 0.3143], ["H", "2i", 0.2461, 0.2698, 0.1057], ["H", "2i", 0.2601, 0.0286, 0.0063], ["H", "2i", 0.2457, 0.6562, 0.9926], ["H", "2i", 0.2794, 0.7699, 0.3672], ["H", "2i", 0.2982, 0.0999, 0.8424], ["H", "2i", 0.3466, 0.7321, 0.1802], ["H", "2i", 0.4509, 0.4892, 0.1333], ["H", "2i", 0.4834, 0.9243, 0.7059], ["H", "2i", 0.4355, 0.2935, 0.9186], ["C", "2i", 0.0133, 0.9254, 0.8792], ["C", "2i", 0.0183, 0.6701, 0.7755], ["C", "2i", 0.0848, 0.2289, 0.1468], ["C", "2i", 0.0958, 0.9688, 0.0356], ["C", "2i", 0.1844, 0.7277, 0.0564], ["C", "2i", 0.2193, 0.9786, 0.8248], ["C", "2i", 0.2242, 0.7244, 0.7234], ["C", "2i", 0.3253, 0.8793, 0.7476], ["C", "2i", 0.397, 0.6604, 0.1163], ["O", "2i", 0.191, 0.9201, 0.3659], ["O", "2i", 0.2045, 0.4685, 0.6087], ["O", "2i", 0.337, 0.7913, 0.5511], ["O", "2i", 0.3813, 0.4943, 0.3674], ["S", "2i", 0.3554, 0.611, 0.6211]], "relaxed_in": "r²SCAN+rVV10", "starting_structure": "a measured one from the Crystallography Open Database"}, "values": {"mean_charges_e": {"K": 0.89, "H": 0.13, "C": -0.04, "O": -1.37, "S": 3.41}, "charges_of_unlike_sites_e": {"H1": 0.11, "H2": 0.0, "H3": 0.57, "H4": 0.04, "H5": -0.01, "H6": 0.01, "H7": 0.63, "H8": 0.05, "H9": 0.01, "H10": 0.01, "H11": 0.11, "H12": -0.02, "C1": -0.03, "C2": -0.03, "C3": -0.04, "C4": 0.05, "C5": 0.02, "C6": -0.06, "C7": -0.21, "C8": -0.04, "C9": -0.02, "O1": -1.23, "O2": -1.42, "O3": -1.42, "O4": -1.41}, "mean_basin_volumes_Å3": {"K": 19.4, "H": 5.9, "C": 9.9, "O": 18.2, "S": 5.1}}, "ground_state": {"method": "r²SCAN+rVV10", "program": "our DFT code", "energy_above_hull_meV_per_atom": 119, "magnetic_order": "none"}, "notes_on_the_results": {"notes": ["The remaining notes are on the crystal's structure and ground state.", "Its volume ends 8% smaller than in the measured structure from which it began."]}, "run_times": {"this_property": ["Our DFT code, r²SCAN+rVV10 single point with Bader charges (54 atoms, 84 k-points): 39 s on 16 vCPUs (AMD EPYC)."]}}